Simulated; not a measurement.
{"formula": "Cu2CoSnS4", "space_group": "I-42m", "property": "a magnetic insulator's quasiparticle gap, and each spin's band edges", "method": {"name": "spin-polarised G₀W₀, starting from the crystal as relaxed in r²SCAN", "program": "VASP 6.6.1; our DFT code", "settings": {"start": "r²SCAN"}, "as_run": ["G₀W₀ from r²SCAN, by VASP, on its structure and magnetic order from r²SCAN, with the screening's full dependence on frequency and without spin–orbit coupling or phonons.", "The shifts are those of like states in self-consistent r²SCAN+U, at the edges' k-points and others near them in energy. That run has a U of 4 eV, starts from the collinear filling of the d orbitals, and tries no other."], "by_quantity": ["band gap, least direct gap: G₀W₀ from r²SCAN", "band gap: G₀W₀ from r²SCAN with spin–orbit coupling"], "spin_orbit_shift_from": {"band gap": "r²SCAN+U"}, "in_general": "One step of many-body perturbation theory corrects each spin's band edges, in the ground state's magnetic order. Multiplets and phonons are left out, as is spin–orbit coupling unless named. Against 15 magnets' measured, mostly optical gaps, G₀W₀ from r²SCAN missed by 0.35 eV on average. From HSE06 it was near for Mn²⁺, and otherwise 0.8–1.8 eV too wide. In one more, nearly gapless in r²SCAN, both were far too narrow. VASP calculates every self-energy. Our own scripts extrapolate its results in mesh and basis, carry the basis's effect from state to state by a fit, interpolate between k-points, and add spin–orbit shifts from r²SCAN+U, or else PBEsol+U.", "caveats": ["In tests on several magnets, a second GW code with other pseudopotentials gave gaps up to 0.6 eV wider or narrower, which the stated numerical error doesn't cover."]}, "caution": "Some of these results are doubtful; see the notes after them.", "structure": {"cell": {"a": 5.382, "c": 10.712}, "sites": [["Cu", "4d", 0, 0.5, 0.25], ["Co", "2a", 0, 0, 0], ["Sn", "2b", 0, 0, 0.5], ["S", "8i", 0.2369, 0.2369, 0.1315]], "relaxed_in": "r²SCAN", "starting_structure": "a measured one from the Crystallography Open Database"}, "values": {"band_gap_by_G₀W₀_from_r²SCAN_in_eV": 0.99, "least_direct_gap_within_one_spin_by_G₀W₀_from_r²SCAN_in_eV": 1.07, "splitting_of_the_conduction_edge_between_the_spins_by_G₀W₀_from_r²SCAN_in_eV": 0, "splitting_of_the_valence_edge_between_the_spins_by_G₀W₀_from_r²SCAN_in_eV": 0, "edges_in_opposite_spins_by_G₀W₀_from_r²SCAN": false, "band_gap_of_the_r²SCAN_run_from_which_G₀W₀_starts_in_eV": 0.69, "margin_from_the_conduction_edge_up_to_the_lowest_empty_d_level_by_G₀W₀_from_r²SCAN_in_eV": 0.16, "band_gap_by_G₀W₀_from_r²SCAN_with_spin–orbit_coupling_in_eV": 0.98, "splitting_of_the_conduction_edge_between_the_spins_by_G₀W₀_from_r²SCAN_with_spin–orbit_coupling_in_eV": 0, "margin_from_the_conduction_edge_up_to_the_lowest_empty_d_level_by_G₀W₀_from_r²SCAN_with_spin–orbit_coupling_in_eV": 0.14}, "notes_on_the_results": {"notes": ["G₀W₀ from r²SCAN, by VASP, on its structure and magnetic order from r²SCAN, with the screening's full dependence on frequency and without spin–orbit coupling or phonons.", "Band gap by G₀W₀: 0.99 eV, indirect. The least direct gap is 1.07 eV. That is in the zone of the magnetic cell, which is twice as large as the crystal's primitive cell and folds its bands. In r²SCAN the conduction-band bottom lies elsewhere.", "By their charge within the atoms' spheres, the states at the top are 40% Cu d and 27% S p, and those at the bottom 19% S p, 17% S s and 11% Sn s. An empty d level lies within the error of the bottom, so which kind of state is lowest is too close to tell. In these runs r²SCAN's own gap is 0.69 eV, and these two states lie 0.77 eV apart in it. The electrons' permittivity ε∞, in the RPA on r²SCAN's orbitals, is 12.0 on the finest mesh. The quasiparticles' weights Z are 0.68 at the top and 0.74 at the bottom.", "Convergence: meshes of 3 and 8 k-points, with the screening and the empty bands cut off at 100 eV, put the two edge states 1.01 eV apart. Extrapolating the mesh changes that by −0.01 eV, and extrapolating the basis by −0.02 eV. These steps are numerical, and only their sum is G₀W₀'s gap. The basis's effect was found on a coarse mesh, in the chemical cell with parallel spins, with cutoffs of up to 360 eV, and carried to these states by a fit on their orbitals. The gap's numerical error is about ±0.17 eV, mostly from the basis.", "With spin–orbit coupling and the spins along c, the gap is 0.98 eV. The shifts are those of like states in self-consistent r²SCAN+U, at the edges' k-points and others near them in energy. That run has a U of 4 eV, starts from the collinear filling of the d orbitals, and tries no other."], "on_the_method": {"caveats": ["Its least direct gap is in the zone of its magnetic cell, which is larger than the crystal's primitive cell and folds its bands, so an indirect gap can appear direct.", "The gap's numerical error is about ±0.17 eV, mostly from the basis."], "uncertainty_of_the_calculation": {"band gap": "0.17 eV"}}}, "run_times": {"this_calculation": ["Our DFT code, r²SCAN single point with band energies (16 atoms, 128 k-points, bands at 1 k-point, spin-polarised): 22 s on 16 vCPUs (AMD EPYC)."]}}